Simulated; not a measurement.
{"material": "amorphous SiO₂/largely crystalline HfO₂ with an oxide layer of 50% Ca and 50% U", "family": "dipole layers between amorphous silica and largely crystalline hafnia", "design": {"dopant": "U", "codopant": "Ca", "share": 50}, "added_cations_1e14_per_cm2": {"Ca": 3.63, "U": 3.63}, "method": "Learned potentials made this structure. NEP89 quenched the two films, and PET-MAD relaxed them, and then, with every mass set to 25 u, melted the middle of the stack at 5000 K, held it at 3200 K for 4.5 ps, cooled it to 1400 K in 9 ps and then to 100 K, and relaxed it. r²SCAN at 500 eV (PAW, Γ point, dipole correction) then relaxed it for up to 12 steps, towards 0.12 eV/Å. Atoms tagged 0 stayed where the potentials put them, and those tagged 2 moved as one body. The undoped stacks' and crystalline oxides' values were calculated beforehand in the DFT code, with the same PAW files. A threshold shift is the vacuum step of a blank, which is the same stack with a layer of HfO₂, less this stack's.", "check_against_measurements": "This method missed its check: for six elements, differences between mean shifts were 0.32 V off, where 0.25 was allowed and predicting no change gives 0.44. That supports a large change's direction, and not its size. The other quantities are unchecked. No measured shift was compared for Ca. No measured shift was compared for U.", "limits": "There is no silicon channel, gate metal or fixed charge, and the layer was put at the interface by hand. The potentials have no explicit long-range electrostatics. PET-MAD's energies favour large dipoles more than r²SCAN's do, so it probably exaggerates differences between layers. The slab's free faces can set its gap. The melt's height is fixed by an assumed volume for each oxide, which the added thickness mostly repeats.", "note": "This is one small glass. Its step scatters from glass to glass by 0.6 to 1.2 V, depending on the layer, so only the mean of many is a prediction. A state's shares are as the DFT code divides it among the atoms, and another division would give other shares.", "zero_of_the_shifts": "The blank only adds HfO₂ to HfO₂, which should shift nothing, yet its vacuum step lies 0.26 ± 0.05 V from that of the stack with no layer, for an unknown cause. So the zero of these shifts is unsure by about that much, and those from the blank were mostly more negative than the measured ones.", "threshold_shift_of_all_cells_V": {"mean": -0.321, "standard_error": 0.074, "cells": 124, "mean_from_the_stack_with_no_layer": -0.041}, "r2SCAN": {"vacuum_step_hafnia_less_silica_eV": -2.284, "slab_gap_eV": 1.702, "highest_filled_state_shares": {"Si": 0.03, "O": 0.93, "Hf": 0.02, "U": 0.01, "Ca": 0.01}, "lowest_empty_state_shares": {"Si": 0.0, "O": 0.09, "Hf": 0.0, "U": 0.9, "Ca": 0.0}, "threshold_shift_V": 0.741, "largest_force_left_eV_per_angstrom": 0.096, "dopants": {"Ca": {"effective_coordination_number": 5.65, "oxygen_bond_angstrom": 2.391, "share_of_its_oxygens_on_Si": 0.24, "share_of_its_oxygens_on_Hf": 0.72}, "U": {"effective_coordination_number": 4.22, "oxygen_bond_angstrom": 1.992, "share_of_its_oxygens_on_Si": 0.17, "share_of_its_oxygens_on_Hf": 0.44}}, "Si_O_Si_bridges": 44, "oxygens_on_one_Si": 8, "O_O_bonds": 0}, "structure_from_the_learned_potentials": {"cell_angstrom": [10.5, 10.5, 30.0], "elements": "Si O Si Si Si O O O O Si O O Si O O O O O Si O O Si O O Si Si O Si O Si O O O O Si O O Si O Si O O O Si Si O Si Si Si O Si O O O Si O O O O O O O O Si O O O O O Si O O Hf O Hf O O O O O O Hf O O O Hf Hf O Hf O O Hf Hf Hf O O Hf O Hf O O Hf Hf Hf O Hf O O O Hf O O Hf Hf Hf O O O O O O Hf O O Hf O O O O O O O O O O Hf O O Hf Hf O O O O O U O O O U O Ca Ca U O O O O O Ca O O O O U Ca O O", "tags": "000010011100010000011100110110011101101110000110110000111001101111001000221212122212212122222111211121122122221122122121122111222221111112111111111111111111111111111111", "positions_angstrom": [[8.664, 9.329, 6.447], [10.185, 8.838, 6.386], [7.684, 6.596, 6.3], [7.259, 2.282, 8.726], [9.139, 7.755, 11.485], [2.057, 10.131, 6.368], [5.978, 1.662, 7.933], [2.165, 5.926, 11.562], [3.437, 0.081, 12.628], [2.796, 2.367, 9.309], [9.453, 3.037, 5.454], [3.985, 9.291, 7.844], [4.941, 5.082, 6.474], [10.462, 0.291, 9.555], [10.035, 4.465, 7.703], [1.264, 8.725, 8.432], [8.048, 9.364, 7.968], [1.68, 3.224, 8.5], [7.469, 8.053, 8.767], [1.328, 1.592, 13.032], [3.497, 7.341, 9.593], [2.844, 1.64, 12.346], [6.226, 5.941, 5.957], [8.746, 0.332, 5.837], [5.173, 4.435, 9.471], [3.558, 6.568, 11.03], [8.416, 2.32, 7.611], [9.411, 1.075, 10.541], [4.127, 3.226, 9.5], [5.539, 1.998, 6.387], [4.389, 0.881, 6.116], [2.152, 8.662, 16.648], [10.384, 8.425, 10.701], [7.954, 1.403, 9.896], [3.386, 0.126, 7.158], [2.428, 1.872, 10.788], [0.373, 4.918, 10.082], [2.026, 5.938, 6.321], [9.254, 0.153, 11.845], [3.502, 9.385, 11.522], [6.66, 3.698, 9.386], [6.88, 1.986, 5.464], [7.811, 8.13, 5.699], [4.512, 8.522, 9.145], [0.859, 4.606, 8.617], [10.064, 2.431, 11.146], [0.106, 2.624, 12.678], [1.22, 8.806, 6.811], [0.618, 5.386, 11.594], [4.75, 5.44, 10.739], [9.922, 4.499, 6.074], [8.8, 5.603, 5.678], [1.813, 5.718, 7.922], [5.887, 7.891, 8.626], [1.577, 7.288, 17.292], [0.577, 4.186, 12.698], [4.686, 9.551, 10.4], [4.932, 5.23, 8.077], [3.539, 5.602, 5.855], [2.107, 9.582, 10.731], [2.058, 2.421, 15.571], [0.9, 5.006, 5.558], [3.81, 2.685, 12.986], [0.796, 9.401, 9.829], [7.957, 7.852, 10.318], [2.873, 6.914, 18.2], [4.967, 3.49, 6.163], [1.839, 7.519, 6.068], [3.511, 9.478, 19.64], [8.409, 1.913, 6.04], [7.998, 6.759, 7.915], [3.024, 1.074, 8.401], [6.263, 5.272, 23.02], [7.375, 3.522, 22.73], [2.66, 2.792, 17.271], [10.096, 0.019, 22.532], [10.245, 10.089, 14.685], [7.706, 1.773, 24.544], [3.677, 4.518, 16.768], [4.897, 1.769, 24.496], [10.095, 3.515, 22.528], [3.599, 0.019, 24.119], [10.379, 10.45, 19.254], [2.127, 0.018, 22.727], [7.377, 0.024, 22.731], [4.099, 8.72, 17.613], [1.012, 1.769, 23.009], [7.414, 4.294, 12.974], [1.013, 8.769, 23.012], [2.455, 8.77, 24.542], [2.454, 1.772, 24.535], [8.851, 3.519, 24.117], [1.013, 5.268, 23.01], [2.011, 0.37, 19.64], [8.552, 7.754, 19.94], [6.942, 0.162, 13.301], [6.264, 8.773, 23.018], [7.476, 9.806, 15.905], [10.36, 7.111, 20.288], [5.089, 7.334, 19.151], [4.847, 0.022, 22.536], [5.531, 10.482, 20.213], [4.699, 3.326, 20.451], [8.85, 0.021, 24.119], [7.708, 5.27, 24.546], [7.668, 3.622, 18.511], [10.149, 1.77, 24.489], [4.898, 5.271, 24.495], [2.126, 7.019, 22.728], [6.261, 1.772, 23.02], [9.428, 2.336, 13.785], [3.581, 1.693, 20.068], [3.6, 7.018, 24.12], [3.597, 3.519, 24.119], [9.255, 0.746, 20.594], [10.094, 7.018, 22.528], [4.897, 8.769, 24.492], [3.766, 4.956, 19.79], [2.454, 5.269, 24.541], [0.8, 1.778, 20.87], [4.464, 9.966, 15.941], [8.853, 7.02, 24.12], [7.707, 8.776, 24.546], [6.111, 1.808, 20.93], [0.181, 3.694, 20.088], [2.264, 0.768, 17.79], [4.846, 7.02, 22.536], [10.149, 5.267, 24.485], [4.846, 3.519, 22.537], [2.126, 3.521, 22.724], [10.149, 8.764, 24.488], [9.473, 5.108, 19.062], [6.373, 5.121, 15.412], [6.113, 8.73, 20.978], [0.229, 7.487, 18.278], [6.755, 6.876, 20.12], [0.927, 5.43, 20.878], [7.375, 7.023, 22.736], [9.563, 5.873, 17.055], [4.764, 5.505, 18.069], [6.918, 5.621, 18.41], [6.298, 5.15, 20.968], [5.649, 3.533, 18.7], [7.369, 1.797, 17.527], [3.735, 7.848, 12.082], [6.018, 0.778, 16.383], [8.719, 3.988, 16.776], [1.196, 3.401, 18.52], [8.618, 8.339, 12.907], [8.63, 10.368, 13.809], [8.879, 2.649, 19.9], [4.473, 3.682, 14.738], [8.669, 9.418, 18.072], [7.988, 3.924, 14.651], [0.908, 6.136, 16.364], [5.179, 7.276, 16.665], [8.21, 7.439, 16.945], [7.658, 10.489, 19.822], [4.591, 2.048, 16.672], [3.28, 7.194, 20.57], [1.092, 8.547, 20.868], [6.644, 2.344, 14.926], [8.813, 5.898, 15.063], [5.601, 10.081, 18.223], [6.946, 7.25, 15.383], [2.067, 0.196, 15.325], [5.985, 7.439, 13.911], [9.841, 6.329, 11.917]]}, "structure_after_r2SCAN": {"cell_angstrom": [10.5, 10.5, 30.0], "elements": "Si O Si Si Si O O O O Si O O Si O O O O O Si O O Si O O Si Si O Si O Si O O O O Si O O Si O Si O O O Si Si O Si Si Si O Si O O O Si O O O O O O O O Si O O O O O Si O O Hf O Hf O O O O O O Hf O O O Hf Hf O Hf O O Hf Hf Hf O O Hf O Hf O O Hf Hf Hf O Hf O O O Hf O O Hf Hf Hf O O O O O O Hf O O Hf O O O O O O O O O O Hf O O Hf Hf O O O O O U O O O U O Ca Ca U O O O O O Ca O O O O U Ca O O", "tags": "000010011100010000011100110110011101101110000110110000111001101111001000221212122212212122222111211121122122221122122121122111222221111112111111111111111111111111111111", "positions_angstrom": [[8.664, 9.329, 6.447], [10.185, 8.838, 6.386], [7.684, 6.596, 6.3], [7.259, 2.282, 8.726], [9.112, 7.764, 11.472], [2.057, 10.131, 6.368], [5.978, 1.662, 7.933], [2.162, 5.899, 11.543], [3.399, 0.056, 12.622], [2.806, 2.374, 9.283], [9.453, 3.037, 5.454], [3.985, 9.291, 7.844], [4.941, 5.082, 6.474], [10.466, 0.287, 9.482], [10.035, 4.465, 7.703], [1.264, 8.725, 8.432], [8.048, 9.364, 7.968], [1.68, 3.224, 8.5], [7.469, 8.053, 8.767], [1.332, 1.584, 12.953], [3.487, 7.342, 9.579], [2.849, 1.614, 12.272], [6.226, 5.941, 5.957], [8.746, 0.332, 5.837], [5.181, 4.434, 9.464], [3.546, 6.56, 11.005], [8.416, 2.32, 7.611], [9.426, 1.07, 10.464], [4.133, 3.228, 9.509], [5.539, 1.998, 6.387], [4.389, 0.881, 6.116], [2.217, 8.697, 16.313], [10.336, 8.425, 10.658], [7.946, 1.388, 9.887], [3.386, 0.126, 7.158], [2.407, 1.845, 10.738], [0.348, 4.931, 10.072], [2.026, 5.938, 6.321], [9.296, 0.132, 11.765], [3.466, 9.36, 11.514], [6.666, 3.698, 9.385], [6.88, 1.986, 5.464], [7.811, 8.13, 5.699], [4.512, 8.522, 9.145], [0.859, 4.606, 8.617], [10.091, 2.425, 11.055], [0.121, 2.614, 12.584], [1.22, 8.806, 6.811], [0.602, 5.402, 11.575], [4.749, 5.443, 10.738], [9.922, 4.499, 6.074], [8.8, 5.603, 5.678], [1.813, 5.718, 7.922], [5.887, 7.891, 8.626], [1.61, 7.343, 16.962], [0.53, 4.188, 12.667], [4.657, 9.545, 10.409], [4.932, 5.23, 8.077], [3.539, 5.602, 5.855], [2.06, 9.565, 10.753], [1.966, 2.485, 15.357], [0.9, 5.006, 5.558], [3.847, 2.65, 12.864], [0.775, 9.397, 9.808], [7.918, 7.843, 10.33], [2.903, 6.968, 17.884], [4.967, 3.49, 6.163], [1.839, 7.519, 6.068], [3.589, 9.54, 19.339], [8.409, 1.913, 6.04], [7.998, 6.759, 7.915], [3.024, 1.074, 8.401], [6.339, 5.38, 22.676], [7.45, 3.631, 22.386], [2.664, 2.82, 17.011], [10.172, 0.128, 22.188], [10.28, 10.09, 14.646], [7.781, 1.882, 24.2], [3.691, 4.557, 16.512], [4.972, 1.878, 24.152], [10.171, 3.624, 22.184], [3.674, 0.128, 23.775], [10.426, 10.534, 18.944], [2.202, 0.127, 22.383], [7.452, 0.133, 22.386], [4.145, 8.763, 17.308], [1.087, 1.878, 22.665], [7.58, 4.338, 12.654], [1.089, 8.878, 22.668], [2.53, 8.879, 24.198], [2.53, 1.88, 24.191], [8.926, 3.628, 23.773], [1.089, 5.377, 22.666], [2.044, 0.393, 19.365], [8.629, 7.827, 19.607], [6.984, 0.294, 13.274], [6.34, 8.882, 22.674], [7.54, 9.874, 15.689], [10.438, 7.221, 19.962], [5.144, 7.416, 18.806], [4.923, 0.131, 22.192], [5.605, 10.558, 19.869], [4.704, 3.387, 20.128], [8.926, 0.13, 23.775], [7.783, 5.379, 24.202], [7.671, 3.673, 18.206], [10.224, 1.879, 24.144], [4.973, 5.379, 24.151], [2.201, 7.128, 22.384], [6.336, 1.881, 22.675], [9.424, 2.299, 13.66], [3.58, 1.785, 19.744], [3.675, 7.127, 23.776], [3.672, 3.628, 23.775], [9.293, 0.828, 20.264], [10.169, 7.127, 22.184], [4.973, 8.878, 24.148], [3.829, 5.061, 19.512], [2.53, 5.378, 24.197], [0.84, 1.864, 20.551], [4.523, 10.005, 15.617], [8.929, 7.128, 23.776], [7.783, 8.884, 24.202], [6.16, 1.909, 20.577], [0.2, 3.786, 19.792], [2.305, 0.785, 17.517], [4.922, 7.128, 22.191], [10.224, 5.376, 24.141], [4.922, 3.628, 22.192], [2.202, 3.63, 22.38], [10.225, 8.873, 24.144], [9.512, 5.183, 18.735], [6.383, 5.246, 15.046], [6.194, 8.82, 20.632], [0.273, 7.599, 17.948], [6.824, 6.965, 19.75], [0.979, 5.534, 20.543], [7.451, 7.132, 22.391], [9.554, 5.956, 16.766], [4.802, 5.564, 17.764], [6.974, 5.682, 18.06], [6.404, 5.255, 20.622], [5.651, 3.618, 18.375], [7.319, 1.85, 17.221], [3.695, 7.828, 12.071], [6.015, 0.831, 16.04], [8.704, 4.042, 16.459], [1.243, 3.469, 18.261], [8.579, 8.347, 12.912], [8.69, 10.442, 13.735], [8.915, 2.719, 19.561], [4.495, 3.807, 14.508], [8.778, 9.481, 17.723], [8.021, 3.998, 14.369], [0.904, 6.197, 16.059], [5.242, 7.33, 16.329], [8.229, 7.516, 16.63], [7.716, 10.566, 19.471], [4.572, 2.071, 16.35], [3.352, 7.269, 20.253], [1.169, 8.684, 20.516], [6.616, 2.545, 14.694], [8.809, 5.974, 14.774], [5.626, 10.152, 17.882], [6.988, 7.331, 15.019], [2.045, 0.231, 15.073], [5.986, 7.514, 13.574], [9.845, 6.36, 11.92]]}, "run_times": ["melt and quench of 2 cells with the learned potential PET-MAD, 64 runs (168 atoms): 3,967 to 7,503 s each on 4 vCPUs (AMD EPYC).", "r²SCAN relaxation, 128 runs (168 atoms): 435 to 2,648 s each on 16 vCPUs (AMD EPYC, Intel Xeon).", "HSE06 single point, 4 runs (168 atoms): 721 to 2,052 s each on 16 vCPUs (AMD EPYC, Intel Xeon)."]}